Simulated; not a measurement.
{"formula": "MoP5O15", "space_group": "P2_1/m", "property": "magnetic ground state among collinear orders", "method": {"name": "r²SCAN+U+rVV10 (U = 2.7 eV on Mo)", "program": "dft", "known_error": "On oxides and halides with a U in our tests, it told rightly whether a magnet has a net moment or is an antiferromagnet in 158 of 184, missed measured ordered moments by 0.3 μB on average, and gave an order to 10 of 11 that really have none. Its competing phases and elements may have used any of our builds. Put on one zero, their energies agreed within 0.13 meV per atom in nine of ten, but about one magnetic run in fifty ended in another state."}, "notes": ["The moments are spins alone, and a site's is that within a sphere whose radius is about 0.4 of its atom's shortest bond. That holds only a third to three quarters of a 4d or 5d ion's spin.", "A label such as O1 counts that element's sites, in the structure's order."], "caution": "Some of these results are doubtful; see the notes after them.", "structure": {"cell": {"a": 5.188, "b": 13.663, "c": 8.725, "beta": 104.61}, "sites": [["Mo", "2a", 0, 0, 0], ["P", "2e", 0.0311, 0.25, 0.4834], ["P", "4f", 0.1552, 0.0743, 0.6747], ["P", "4f", 0.502, 0.1421, 0.9805], ["O", "2e", 0.3089, 0.25, 0.4609], ["O", "2e", 0.4526, 0.25, 0.0311], ["O", "2e", 0.8487, 0.25, 0.3198], ["O", "4f", 0.0148, 0.5302, 0.2224], ["O", "4f", 0.0281, 0.6617, 0.4134], ["O", "4f", 0.201, 0.6259, 0.9867], ["O", "4f", 0.28, 0.012, 0.5803], ["O", "4f", 0.3581, 0.0753, 0.0667], ["O", "4f", 0.3806, 0.1411, 0.7974]], "relaxed_in": "r²SCAN+U+rVV10 (U = 2.7 eV on Mo)", "starting_structure": "a calculated one from the Alexandria database"}, "values": {"magnetic_order": "ferrimagnetic", "kind_of_order_is_decided_in_this_method": false, "net_moment_μB_per_formula_unit": 1.0, "magnetisation_T": 0.039, "site_moments_μB": {"Mo": [1.12, -1.12], "O1": 0.36, "O3": 0.37}, "list_of_orders": [{"order": "spins opposed in none of the Mo–Mo pairs at 5.19 Å, none at 6.83 Å and all at 8.72 Å", "energy_meV_per_magnetic_atom": -0.6}, {"order": "the ground state's order (spins opposed in none of the Mo–Mo pairs at 5.19 Å, all at 6.83 Å and none at 8.72 Å)", "energy_meV_per_magnetic_atom": -0.5}, {"order": "parallel spins", "energy_meV_per_magnetic_atom": 0}, {"order": "spins opposed in all of the Mo–Mo pairs at 5.19 Å, none at 6.83 Å and all at 8.72 Å", "energy_meV_per_magnetic_atom": 1.1}]}, "ground_state": {"method": "r²SCAN+U+rVV10", "program": "dft", "energy_above_hull_meV_per_atom": 112}, "notes_on_the_results": {"notes": ["By their coarse meshes of k-points, the list's energies can be several meV off.", "The magnetic order is undecided, since the lowest states are too close to rank with confidence. One of them has a net moment of 3.0 μB per formula unit, and the values are for another. Spins are parallel out to 5.19 Å, and opposed in all of the Mo–Mo pairs at 6.83 Å and in all at 8.58 Å.", "This is the lowest state found from 13 collinear starts. The list's distances and energies, per Mo, are from rougher runs with fewer k-points, on the structure relaxed from parallel spins. With the full k-points, and relaxed only where that promised a gain, this state lies 0.5 meV per Mo below parallel spins. Relaxing this order promised next to no gain, so its structure is the one to which the parallel start relaxed. The order that is lowest in the list has no final run to set against this one, so the pattern of the opposed spins is in doubt. In the rougher runs, an opposed order at +1.1 meV per Mo has a gap in r²SCAN+U+rVV10 that is 0.07 eV wider than parallel spins'. The list leaves out further states, from +1.4 up.", "The electrons with a U may settle in several states, and this is the lowest that a search found in this cell.", "The gap in r²SCAN+U+rVV10 may be too narrow, but a U on Mo or W can also open a gap in a crystal that is really a metal."]}}